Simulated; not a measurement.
{"property": "capture of carriers at a defect's level", "host": "zinc-blende GaAs", "formula": "GaAs", "space_group": "F-43m", "defect": "As on a site of Ga next to As on a site of Ga", "symbol": "As_Ga–As_Ga", "level": "(+1/0)", "series": ["Capture at the levels of As_Ga–As_Ga in zinc-blende GaAs", "Capture at the (+1/0) level of As_Ga in zinc-blende GaAs, alone and with a neighbouring defect"], "method": "Every value is calculated by DFT, and not measured, in our plane-wave PAW DFT code. Each is under its method's name: the screened hybrid HSE06; DD-r²SCAN, which is r²SCAN with a share of 1/ε∞ = 0.086 of unscreened exact exchange; the middle-range hybrid HISS; or plain r²SCAN, whose gap is too narrow. The cell has 216 sites, on r²SCAN's lattice, with one mean-value k-point and smooth cutoffs centred on 300 eV (HSE06 and HISS) and 360 eV (DD-r²SCAN and r²SCAN). The defect's runs and the band edges take large frozen cores for As. Each charge's start came from a search of many sites, shapes and spins in r²SCAN and HSE06, on an earlier build. HSE06 relaxed those starts. To find two states that a downhill path joins, one charge's structure is then given the other charge and relaxed. Each method relaxed both states at those spins, and followed each along the line through the minima, with closed shells kept unpolarised. Lower electronic states were searched for at both minima's structures, and not at the other points. The points take a looser SCF tolerance than the default, which moved a test's energy by under 0.2 meV. Where the carrier leaves its orbital on the defect, the difference of the two curves is extended as a straight line. Levels have Kumagai and Oba's correction (Phys. Rev. B 89, 195205), and count from that method's own band edges. The ions beyond the cell are added, as a second vibration that a point charge displaces, to the relaxation energies, Huang–Rhys factors, light, barriers and cross-sections. Cross-sections follow Alkauskas, Yan and Van de Walle (Phys. Rev. B 90, 075202), on each method's anharmonic curves. All take HSE06's electron–phonon coupling with the bands within 26 meV of the edge, uncorrected for the cell's charge, and a point charge's Sommerfeld factor at HSE06's harmonic mean mass. That analysis is by our own code. There is no spin–orbit coupling, dispersion term, vibrational entropy or narrowing of the gap by vibrations.", "lab_check": {"result": "This kind missed most of the marks that were set before it was compared with measurements. Only its levels passed. The figures are HSE06's, mostly for Si, Ge and GaN, and no gate oxide or silicon nitride was checked.", "levels": "Passed in HSE06 and DD-r²SCAN, and missed in the other two. 55 of 57 were found, and missed by 0.13 eV on average (10% of the gap), and by up to 0.67. DD-r²SCAN's missed by 0.13, HISS's by 0.18 and r²SCAN's by 0.28. Differences within a host missed by 0.14 eV, which is 90% of their mean size, though those over 0.2 eV had the right sign in 93% of pairs. The only three in oxides (Ga₂O₃ and ZnO) were all about 0.4 eV too shallow (34 to 71% of their depth). HSE06's gaps of GaN and AlN are 8% too narrow, and the other hybrids' 5 to 16% too wide. Oxides' gaps may be further off.", "relaxation_energies": "Missed. 20 were too large by 0.17 eV on average (53% of the measured mean), as an offset and not a factor, and the other hybrids' were larger still. In GaN about 0.07 eV of that comes from how the measured ones are defined. Changes within a host were good to 28%, and those over 0.1 eV had the right sign in 96% of pairs. Ten phonon energies were 37% too low, largely as they leave out the ions beyond the cell.", "light": "Missed. All 16 energies were too low, by 0.45 eV on average (17%; DD-r²SCAN's missed by 12% and HISS's by 11%) and by up to 1.3 in ZnO, though changes over 0.2 eV within a host all had the right sign. Ten widths in GaN were within 11% on average, but their order was unreliable.", "cross_sections": "Missed badly. 30 of 44 got a value. The 16 that release under three times their relaxation energy were off by a median factor of 10, and by up to 10⁵. The other 14 were off by a median factor of about 6,000, and by up to 10¹⁰ or more, nearly all too low, as were all 7 at attractive centres.", "barriers": "Missed. The cross-sections' own had a value for only 11, which missed by 0.02 eV on average, or as much as their size. Of the 16 classical barriers on the curves, 8 were under 0.1 eV, and the rest were 0.12 to 2.3 eV. So a high barrier or a small cross-section here doesn't show that the real capture is slow."}, "known_error": "A random sample, of 69 levels of 25 defects, was repeated in HSE06 in a cell about twice as large, at one k-point. In gaps over 2 eV the levels moved by 0.3% of the gap on average, the relaxation energies by 1.5% of their mean and the barriers by 5% of theirs. In narrower gaps those were 1.3%, 7% and 27%, the last mostly in a few cases. Cross-sections typically moved under twofold, but at worst by over 10⁵ (in Ge). By the later, fuller set of those repeats, about one in nine distances between the minima, and one in seven Huang–Rhys factors, moved by 10% or more. Searching 26 crossings in all coordinates changed their barriers by about 20% of their mean, and lowered 5 by over 0.1 eV. In a small cell, VASP's HSE06 repeated 172 sums of the two relaxation energies to 0.3% of their mean in the wider gaps, and to 0.5% in the narrower. In one more it ended in another electronic state, and was 55% higher. A barrier that rests on an extended curve is rough. Searching 61 defects again, with three times the random moves, found a lower state at 7 of their 183 stable charges (4%).", "definitions": "Q is the mass-weighted distance along the straight line from the higher charge's minimum (x = 0) to the lower's (x = 1). A charge's relaxation energy is its energy at the other's structure above its own minimum. Its phonon energy is from the cell's curvature along Q about that minimum, and its Huang–Rhys factor counts the phonons in its relaxation. A barrier on the curves is the least classical energy at which the two states meet, with the carrier at its band's edge. Tunnelling or a crossing off the line can make a real activation energy far lower, and a repulsive centre's field adds to it. Marcus's is (released − λ)²/4λ, for the mean relaxation energy λ, where the two are within twofold. A capture is inverted if it releases more than the final charge's relaxation energy. Light's energies are vertical ones, between the level and that band's edge. They're given where they lie in the gap and both charges keep the carrier on the defect, and don't show that it glows. A width is at half height, for a Gaussian. It takes one vibration along the line for all those in the cell, and so is narrower than they would give wherever soft and stiff ones both take part. A cross-section is for direct capture by many phonons alone, into one final structure, and is the coefficient over √(3kT/m), with the density-of-states mass. It leaves out capture through excited or hydrogen-like states, other vibrations, Auger capture and light, so a real one can be far larger. The carrier is taken to be in its band, though many oxides trap holes by themselves. A host's atom between the sites, with an empty site beside it, has sometimes just swung aside by about 1 Å, with its bonds whole. A small v is a vacancy.", "notes_with_values_in_HSE06_unless_they_name_another_method": ["Some of these results are doubtful; see the notes after them."], "band_gap_eV": {"HSE06": 1.35, "DD-r²SCAN": 1.35, "HISS": 1.72, "r²SCAN": 0.96}, "level_above_valence_band_eV": {"HSE06": 0.68, "DD-r²SCAN": 0.7, "HISS": 0.87, "r²SCAN": 0.48}, "distance_between_the_minima_u½Å": {"HSE06": 4.37, "DD-r²SCAN": 4.16, "HISS": 4.23, "r²SCAN": 4.09}, "longest_move_of_an_atom_Å": {"HSE06": 0.24, "DD-r²SCAN": 0.22, "HISS": 0.23, "r²SCAN": 0.22}, "part_of_each_relaxation_energy_from_ions_beyond_the_cell_eV": 0.01, "states": [{"charge": 1, "net_spin_μB": 1, "structure_in_HSE06": "One As lies between the sites, with 2 As at 2.40 to 2.75 Å and 2 Ga at 2.51 Å. One As lies between the sites, with 4 As at 2.40 to 2.90 Å. One As lies on a 4-fold site of Ga, with 4 As at 2.49 to 2.90 Å. A 4-fold site of As is empty, 1.20 Å from the As, 2.26 Å from the As and 2.36 Å from the As. A 4-fold site of Ga is empty, 1.92 Å from the As, 1.29 Å from the As and 3.92 Å from the As. The two empty sites are 2.45 Å apart.", "relaxation_energy_eV": {"HSE06": 0.31, "DD-r²SCAN": 0.29, "HISS": 0.33, "r²SCAN": 0.26}, "phonon_energy_meV": {"HSE06": 12, "DD-r²SCAN": 12, "HISS": 12, "r²SCAN": 11}, "Huang_Rhys_factor": {"HSE06": 26.0, "DD-r²SCAN": 24.0, "HISS": 26.0, "r²SCAN": 22.0}}, {"charge": 0, "net_spin_μB": 0, "structure_in_HSE06": "One As lies between the sites, with 2 As at 2.41 to 2.94 Å and 2 Ga at 2.45 Å. One As lies between the sites, with 4 As at 2.41 to 2.84 Å. One As lies on a 4-fold site of Ga, with 4 As at 2.49 to 2.84 Å. A 4-fold site of As is empty, 1.16 Å from the As, 2.15 Å from the As and 2.36 Å from the As. A 4-fold site of Ga is empty, 2.07 Å from the As, 1.27 Å from the As and 3.92 Å from the As. The two empty sites are 2.45 Å apart.", "relaxation_energy_eV": {"HSE06": 0.29, "DD-r²SCAN": 0.27, "HISS": 0.32, "r²SCAN": 0.24}, "phonon_energy_meV": {"HSE06": 11, "DD-r²SCAN": 11, "HISS": 12, "r²SCAN": 11}, "Huang_Rhys_factor": {"HSE06": 25.0, "DD-r²SCAN": 23.0, "HISS": 25.0, "r²SCAN": 21.0}}], "electron_capture": {"reaction": "As_Ga–As_Ga(+1) + e⁻ → As_Ga–As_Ga(0)", "centre": "attractive", "energy_released_eV": {"HSE06": 0.67, "DD-r²SCAN": 0.65, "HISS": 0.85, "r²SCAN": 0.48}, "barrier_rests_on_an_extended_curve_in": "HSE06", "barrier_on_the_curves_eV": {"HSE06": 0.2, "DD-r²SCAN": 0.23, "HISS": 0.41, "r²SCAN": 0.08}, "Marcus's_barrier_eV": {"HSE06": 0.11, "DD-r²SCAN": 0.12, "HISS": 0.21, "r²SCAN": 0.05}, "emitted_light_eV": {"HSE06": 0.38, "DD-r²SCAN": 0.38, "HISS": 0.53, "r²SCAN": 0.23}, "its_width_at_0_K_eV": {"HSE06": 0.13, "DD-r²SCAN": 0.13, "HISS": 0.14, "r²SCAN": 0.12}, "absorbed_light_that_frees_the_carrier_eV": {"HSE06": 0.98, "DD-r²SCAN": 0.94, "HISS": 1.18, "r²SCAN": 0.74}, "doubts_on_the_cross_section": "An attractive centre often captures much faster through its hydrogen-like states.", "direct_multiphonon_cross_section_at_300_K_cm²": {"HSE06": 2.1e-16, "DD-r²SCAN": 8.8e-17, "HISS": 8.3e-19, "r²SCAN": 7.1e-15}, "its_range_among_the_hybrids_in_decades": 2.4, "in_HSE06": {"coupling_eV_per_u½Å": 0.016, "coupling_taken_at": "As_Ga–As_Ga(0)", "Sommerfeld_factor_at_300_K": 3.2, "coefficient_at_300_K_cm³_per_s": 9.9e-09, "cross_section_cm²": {"150 K": 7.8e-18, "450 K": 9.5e-16}, "its_activation_energy_near_300_K_eV": 0.11}}, "hole_capture": {"reaction": "As_Ga–As_Ga(0) + h⁺ → As_Ga–As_Ga(+1)", "centre": "neutral", "energy_released_eV": {"HSE06": 0.68, "DD-r²SCAN": 0.7, "HISS": 0.87, "r²SCAN": 0.48}, "barrier_rests_on_an_extended_curve_in": "DD-r²SCAN, HISS and r²SCAN", "barrier_on_the_curves_eV": {"HSE06": 0.14, "DD-r²SCAN": 0.18, "HISS": 0.29, "r²SCAN": 0.05}, "Marcus's_barrier_eV": {"HSE06": 0.12, "DD-r²SCAN": 0.16, "HISS": 0.23, "r²SCAN": 0.05}, "emitted_light_eV": {"HSE06": 0.37, "DD-r²SCAN": 0.41, "HISS": 0.54, "r²SCAN": 0.22}, "its_width_at_0_K_eV": {"HSE06": 0.14, "DD-r²SCAN": 0.14, "HISS": 0.15, "r²SCAN": 0.13}, "absorbed_light_that_frees_the_carrier_eV": {"HSE06": 0.97, "DD-r²SCAN": 0.97, "HISS": 1.19, "r²SCAN": 0.72}, "direct_multiphonon_cross_section_at_300_K_cm²": {"HSE06": 9.4e-17, "DD-r²SCAN": 2.8e-17, "HISS": 7.2e-19, "r²SCAN": 1.4e-15}, "its_range_among_the_hybrids_in_decades": 2.1, "in_HSE06": {"coupling_eV_per_u½Å": 0.005, "coupling_taken_at": "As_Ga–As_Ga(+1)", "Sommerfeld_factor_at_300_K": 1.0, "coefficient_at_300_K_cm³_per_s": 1.4e-09, "cross_section_cm²": {"150 K": 4.8e-18, "450 K": 3.1e-16}, "its_activation_energy_near_300_K_eV": 0.09}}, "agreement_between_methods": {"the_level_lies": {"in the gap's upper half": "HSE06, DD-r²SCAN, HISS and r²SCAN"}, "the_lower_barrier_on_the_curves_is": {"the hole's": "HSE06, DD-r²SCAN and HISS", "neither, within 0.05 eV or both too high": "r²SCAN"}, "the_electron's_capture_is": {"inverted": "HSE06, DD-r²SCAN, HISS and r²SCAN"}, "the_hole's_capture_is": {"inverted": "HSE06, DD-r²SCAN, HISS and r²SCAN"}, "range_of_λ_among_the_hybrids_as_percent_of_its_mean": 15}, "atoms_in_HSE06": {"orbital_that_takes_the_carrier": "By Löwdin's projections at x = 0.5 and one k-point, which can make like atoms differ, it has 25% on As4 (mostly p), 22% on As1 (mostly p) and 8% on Ga5 (mostly p), and 8% on the half of the atoms that is furthest from the defect.", "bonds_and_near_distances_that_change_most_Å_from_+1_to_0": ["As1–As4 2.748 → 2.939", "Ga5–As4 2.501 → 2.400", "As2–As3 2.901 → 2.836", "Ga2–As1 2.511 → 2.447", "Ga1–As1 2.511 → 2.447", "Ga5–As10 2.471 → 2.433"], "columns": "atom | place at x = 0, in Å from the defect's middle | move to x = 1, in Å | moments at x = 0 and 1, in μB | Bader charges likewise", "nearest_atoms": ["As1 | 0.52 1.22 0.52 | -0.06 0.12 -0.06 | 0.20 0.00 | -0.36 -0.40", "As2 | 0.33 -1.16 0.33 | -0.02 0.10 -0.02 | 0.01 0.00 | 0.06 0.05", "As3 | -1.66 -0.46 -1.66 | 0.01 -0.02 0.01 | 0.01 0.00 | 0.14 0.17", "As4 | 2.46 0.99 2.46 | 0.04 -0.23 0.04 | 0.26 0.00 | -0.61 -0.66", "As5 | 2.54 -2.00 -0.34 | -0.03 0.04 0.01 | 0.00 0.00 | -0.59 -0.58", "As6 | -0.34 -2.00 2.54 | 0.01 0.04 -0.03 | 0.00 0.00 | -0.59 -0.58", "Ga1 | -1.62 2.33 1.22 | -0.05 0.00 -0.08 | 0.05 0.00 | 0.78 0.76", "Ga2 | 1.22 2.33 -1.62 | -0.08 0.00 -0.05 | 0.05 0.00 | 0.78 0.76", "As7 | -3.16 -1.96 -0.37 | -0.01 -0.01 0.00 | 0.02 0.00 | -0.58 -0.60", "As8 | -0.37 -1.96 -3.16 | 0.00 -0.01 -0.01 | 0.02 0.00 | -0.58 -0.60", "As9 | -3.18 0.82 -3.18 | 0.00 0.01 0.00 | 0.01 0.00 | -0.63 -0.65", "Ga3 | 1.12 -3.42 -1.77 | 0.00 0.02 0.01 | 0.00 0.00 | 0.81 0.80", "Ga4 | -1.77 -3.42 1.12 | 0.01 0.02 0.00 | 0.00 0.00 | 0.81 0.80", "Ga5 | 3.90 -0.46 3.90 | 0.09 0.07 0.09 | 0.09 0.00 | 0.78 0.75", "As10 | 5.35 0.92 5.35 | 0.09 0.01 0.09 | 0.05 0.00 | -0.80 -0.82"]}, "curves_in_HSE06": {"columns": "x | Q in u½Å | the cell's energy in eV above its own minimum, of As_Ga–As_Ga(+1) | of As_Ga–As_Ga(0). Brackets mark a point that the curve leaves out, as one charge's electrons are changing their state there or before it, and a dash one that wasn't obtained.", "points": ["-3.29 | -14.39 | 2.708 | –", "-2.28 | -9.97 | 1.348 | (2.228)", "-1.42 | -6.19 | 0.574 | (1.347)", "-0.68 | -2.96 | 0.139 | 0.720", "0.00 | 0.00 | 0.000 | 0.275", "0.25 | 1.09 | 0.019 | 0.157", "0.50 | 2.18 | 0.075 | 0.071", "0.75 | 3.28 | 0.168 | 0.018", "1.00 | 4.37 | 0.294 | 0.000", "1.70 | 7.42 | 0.803 | 0.143", "2.43 | 10.62 | (1.412) | 0.596", "3.21 | 14.00 | – | 1.391", "4.04 | 17.63 | – | 2.592"]}, "host_crystal": {"primitive_cell_Å": ["2.8340 -2.8341 0.0000", "-2.8340 0.0000 -2.8340", "2.8340 2.8341 0.0000"], "supercell_matrix": [[3, 6, 3], [3, 0, 3], [3, 0, -3]], "nearest_image_Å": 17, "means_over_directions_in_r²SCAN": {"optical_permittivity": 11.67, "static_permittivity": 13.6, "mean_longitudinal_optical_phonon_meV": 36}, "masses_of_one_band_and_valley_in_HSE06": {"electron": {"density_of_states": 0.061, "harmonic_mean": 0.061}, "hole": {"density_of_states": 0.58, "harmonic_mean": 0.13}}}, "notes_on_the_results": {"notes_with_values_in_HSE06_unless_they_name_another_method": ["As_Ga–As_Ga(+1) is never the lowest charge (a negative U), by at least 0.05 eV: +2 and 0 are equal at 0.74 eV from the valence band's edge.", "In this host bonds that should be equal can come out slightly unequal. "]}, "run_times": ["HSE06 relaxation and search for lower electronic states in our DFT code, 3 runs (216 atoms): 26 to 29 s each on one H100.", "HSE06 in our DFT code: both charges' relaxations, the points of both curves, and the searches for lower electronic states (216 atoms): 259 s on one H100.", "HSE06 relaxation of the perfect supercell, and band edges in the primitive cell, in our DFT code (216 atoms): 13 s on one H200.", "HSE06 electron–phonon couplings with the band edges in our DFT code (216 atoms): 189 s on one H100.", "DD-r²SCAN in our DFT code: both charges' relaxations, the points of both curves, and the searches for lower electronic states (216 atoms): 327 s on one H100.", "DD-r²SCAN relaxation of the perfect supercell, and band edges in the primitive cell, in our DFT code (216 atoms): 17 s on one H100.", "HISS in our DFT code: both charges' relaxations, the points of both curves, and the searches for lower electronic states (216 atoms): 277 s on one H100.", "HISS relaxation of the perfect supercell, and band edges in the primitive cell, in our DFT code (216 atoms): 24 s on one H100.", "r²SCAN in our DFT code: both charges' relaxations, the points of both curves, and the searches for lower electronic states (216 atoms): 1,897 s on 32 vCPUs (Intel Xeon 6975P-C).", "r²SCAN relaxation of the perfect supercell, and band edges in the primitive cell, in our DFT code (216 atoms): 34 s on 32 vCPUs (AMD EPYC)."]}